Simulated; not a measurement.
{"formula": "Sn4GeTe4Se", "space_group": "R3m", "property": "relaxed structure and formation energy", "method": {"name": "r²SCAN+rVV10", "program": "our DFT code", "known_error": "On compounds with a large volume per atom in our tests, it missed measured formation enthalpies by 0.06 eV per atom and volumes by 1.7% on average. Its competing phases and elements may have used any of our builds. Put on one zero, their energies agreed within 0.13 meV per atom in nine of ten, but about one magnetic run in fifty ended in another state."}, "notes": ["A learned potential took the relaxation's first steps, and DFT finished it. No distortion of lower symmetry was looked for, except any that an order of spins or orbitals brings, so the crystal may be unstable against one.", "The values with spin–orbit coupling rest on a further run, with no atom moved. All the others leave it out. In our tests on six compounds, our DFT code and VASP differed by 0.01 eV per atom on average in the coupling's effect on the formation energy.", "The hull is built from a list of measured and predicted phases of these elements, in the same method. Most of those were relaxed by a learned potential and then loosely by DFT, which in a few left the potential's cell as it was.", "A label such as Sn1 counts that element's sites, in the structure's order.", "Our list of phases has no other structure of this formula, so none was compared.", "The relaxed crystal is itself among the listed phases, one from the Materials Project.", "Its two gaps alone don't show whether spin–orbit coupling has inverted the bands.", "With spin–orbit coupling a gap in r²SCAN+rVV10 is usually too narrow, unless the bands are inverted, so it needn't be nearer the real one than the gap without."], "caution": "Some of these results are doubtful; see the notes after them.", "structure": {"cell": {"a": 4.357, "c": 54.724}, "sites": [["Sn", "3a", 0, 0, 0], ["Sn", "3a", 0, 0, 0.1933], ["Sn", "3a", 0, 0, 0.4033], ["Sn", "3a", 0, 0, 0.5966], ["Ge", "3a", 0, 0, 0.8021], ["Te", "3a", 0, 0, 0.1089], ["Te", "3a", 0, 0, 0.3023], ["Te", "3a", 0, 0, 0.7056], ["Te", "3a", 0, 0, 0.899], ["Se", "3a", 0, 0, 0.501]], "relaxed_in": "r²SCAN+rVV10", "before_relaxation": {"source": "a calculated one from the Materials Project", "space_group": "R3m", "cell": {"a": 4.41, "c": 55.205}, "sites": [["Sn", "3a", 0, 0, 0], ["Sn", "3a", 0, 0, 0.1935], ["Sn", "3a", 0, 0, 0.4028], ["Sn", "3a", 0, 0, 0.5971], ["Ge", "3a", 0, 0, 0.802], ["Te", "3a", 0, 0, 0.1085], ["Te", "3a", 0, 0, 0.3022], ["Te", "3a", 0, 0, 0.7049], ["Te", "3a", 0, 0, 0.8993], ["Se", "3a", 0, 0, 0.5004]]}}, "values": {"formation_energy_eV_per_atom": -0.252, "energy_above_hull_meV_per_atom": 28, "cohesive_energy_eV_per_atom": 3.32, "band_gap_eV": 0.26, "gap_is_direct": false, "least_direct_gap_eV": 0.34, "density_g_per_cm3": 6.29, "volume_Å3_per_atom": 29.99, "magnetic_order": "none", "formation_energy_with_spin_orbit_eV_per_atom": -0.241, "band_gap_with_spin_orbit_eV": 0.09, "least_direct_gap_with_spin_orbit_eV": 0.2, "dimensions_of_bonding": 3, "is_polar": true, "nearest_neighbours_Å": {"Sn–Se": 2.88, "Ge–Te": 2.9, "Sn–Te": 3.03}, "neighbours": {"Sn1, Sn3 and Sn4": "6 Te at 3.03 to 3.30 Å [SnTe₆ octahedron, angles 83 to 93°]", "Sn2": "3 Se at 2.88 Å and 3 Te at 3.30 Å [SnSe₃Te₃ octahedron, angles 83 to 98°]", "Ge": "3 Te at 2.90 Å and 3 Se at 3.07 Å", "Te1": "3 Ge at 2.90 Å and 3 Sn at 3.30 Å", "Te2, Te3 and Te4": "6 Sn at 3.03 to 3.30 Å", "Se": "3 Sn at 2.88 Å and 3 Ge at 3.07 Å"}, "lowest_mixture_of_other_formulas": [{"formula": "SnTe", "space_group": "Fm-3m", "share_of_atoms": 0.6, "formation_energy_eV_per_atom": -0.283, "structure_is_from": "the Materials Project"}, {"formula": "GeTe", "space_group": "R-3m", "share_of_atoms": 0.2, "formation_energy_eV_per_atom": -0.069, "structure_is_from": "Alexandria"}, {"formula": "SnSe", "space_group": "Pnma", "share_of_atoms": 0.2, "formation_energy_eV_per_atom": -0.478, "structure_is_from": "the Materials Project"}], "energy_above_that_mixture_meV_per_atom": 28}, "notes_on_the_results": {"notes": ["With a gap as narrow as this crystal's, r²SCAN+rVV10 can put the wrong valley lowest, as it does in Ge.", "Through their 6 Te, Sn1 and Sn4 each share edges with 12 Sn, and corners with 6 Sn (Sn–Te–Sn 174°). Through its 3 Te and 3 Se, Sn2 shares edges with 9 Sn and 3 Ge, and corners with 3 Sn (Sn–Te–Sn 174°) and 3 Ge. Through its 6 Te, Sn3 shares edges with 9 Sn and 3 Ge, and corners with 3 Sn (Sn–Te–Sn 174°) and 3 Ge. Through its 3 Te and 3 Se, Ge shares edges with 6 Sn and 6 Ge, and corners with 6 Sn.", "The formation energy is relative to grey Sn, diamond Ge, trigonal Te and trigonal Se.", "No moments survive from a start with parallel spins.", "The band gap is indirect, from the zone-boundary point k = (0, 0, 1.5) to a point near k = (0.48, 0, 0.33). The least direct gap lies at the zone-boundary point k = (0.5, 0, 0.5). Here k is in the reciprocal axes of the conventional cell.", "In r²SCAN+rVV10, a gap as narrow as this crystal's is often half the real one, or less."]}, "run_times": {"relaxation_and_ground_state": ["Our DFT code, r²SCAN+rVV10 single point, 2 runs (10 atoms, 49 k-points): 11 s and 21 s (spin-polarised) on 4 vCPUs (Intel Xeon).", "Our DFT code, r²SCAN+rVV10 relaxation, 2 runs (10 atoms): 22 s (100 k-points, 8 steps) and 26 s (169 k-points, 6 steps) on 4 vCPUs (AMD EPYC 9R45).", "Our DFT code, r²SCAN+rVV10 single point with band energies, 4 runs (10 atoms, 100 k-points): from 15 s (bands at 12 k-points) to 48 s (bands at 18 k-points) on 4 vCPUs, summing to 2.1 min.", "Our DFT code, r²SCAN+rVV10+SOC single point with band energies (10 atoms, 49 k-points, bands at 10 k-points): 55 s on 4 vCPUs (Intel Xeon 6975P-C).", "Our DFT code, r²SCAN+rVV10+SOC single point with band energies (10 atoms, 49 k-points, with a search for the band edges over many further k-points): 5 s on one H100 GPU.", "Together these used 18 vCPU-minutes and 5 s of an H100."]}}